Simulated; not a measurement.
{"formula": "C12H15ClFN", "space_group": "P2_1", "property": "band gap", "method": {"name": "HSE06, without phonons or spin–orbit coupling, but for the values that name the coupling", "program": "dft", "known_error": "In our tests on crystals of molecules or rare-gas atoms, HSE06's gap was 2 to 4.6 eV narrower than our G₀W₀'s and 3.8 narrower than one measured band gap, though 0.3 above one edge of absorption."}, "notes": ["HSE06's band edges were sought on its k-mesh, at points where the ground state's bands lie at or near their edges, and where its own levels pointed to a narrower gap. So a place that symmetry doesn't fix is usually taken from those bands, and is only rough.", "Coordinates of k are in the reciprocal axes of the conventional cell."], "caution": "The crystal's structure or ground state is in some doubt; see the notes after the results.", "structure": {"cell": {"a": 7.201, "b": 7.149, "c": 11.795, "beta": 106.41}, "sites": [["C", "2a", -0.0078, 0, 0.3156], ["C", "2a", 0.0967, 0.5904, 0.805], ["C", "2a", 0.1079, 0.5277, 0.4972], ["C", "2a", 0.1526, 0.4731, 0.6153], ["C", "2a", 0.1622, 0.7905, 0.7988], ["C", "2a", 0.2376, 0.4993, 0.431], ["C", "2a", 0.2258, 0.1866, 0.1619], ["C", "2a", 0.3317, 0.3887, 0.6664], ["C", "2a", 0.3338, 0.1727, 0.0757], ["C", "2a", 0.4136, 0.4161, 0.4851], ["C", "2a", 0.4638, 0.3602, 0.6021], ["C", "2a", 0.4229, 0.1629, 0.0036], ["H", "2a", 0.0309, 0.0932, 0.544], ["H", "2a", -0.0311, 0.1156, 0.0349], ["H", "2a", 0.0456, 0.8779, 0.7462], ["H", "2a", 0.0529, 0.8641, 0.3016], ["H", "2a", 0.0825, 0.9357, 0.1179], ["H", "2a", 0.1119, 0.0857, 0.3678], ["H", "2a", 0.2196, 0.5065, 0.8551], ["H", "2a", 0.2168, 0.8513, 0.8868], ["H", "2a", 0.2056, 0.5431, 0.3395], ["H", "2a", 0.2793, 0.7927, 0.757], ["H", "2a", 0.1897, 0.3328, 0.1725], ["H", "2a", 0.3717, 0.3426, 0.7578], ["H", "2a", 0.3105, 0.1316, 0.2473], ["H", "2a", 0.3984, 0.7941, 0.3575], ["H", "2a", 0.4895, 0.6537, 0.0562], ["N", "2a", 0.0426, 0.0761, 0.1214], ["Cl", "2a", 0.2017, 0.6748, 0.1321], ["F", "2a", 0.4593, 0.8889, 0.5786]], "relaxed_in": "r²SCAN+rVV10", "starting_structure": "a measured one from the Crystallography Open Database"}, "values": {"band_gap_eV": 5.12, "gap_type": "indirect", "valence_top_at": "Γ", "conduction_bottom_at": "zone-boundary point k = (0.5, 0, −0.5)", "least_direct_gap_eV": 5.28, "least_direct_gap_at": "near k = (0.37, 0, −0.53)", "band_gap_with_spin_orbit_eV": 5.12}, "ground_state": {"method": "r²SCAN+rVV10", "program": "dft", "energy_above_hull_meV_per_atom": 219, "band_gap_eV": 4.29, "magnetic_order": "none"}, "notes_on_the_results": {"notes": ["Spin–orbit coupling doesn't change the gap in r²SCAN on this structure, and so is taken not to change HSE06's.", "The remaining notes are on the crystal's structure and ground state.", "The crystal's relaxation moved far from the starting structure.", "Its volume ends 8% smaller than in the measured structure from which it began. The calculation leaves out thermal and zero-point expansion."]}, "run_times": {"this_property": ["HSE06 single point with band energies (60 atoms, 12 k-points, bands at 7 k-points): 37 s on 16 vCPUs (AMD EPYC).", "r²SCAN single point, 2 runs (60 atoms): 10 s (24 k-points) and 13 s (80 k-points) on 16 vCPUs (AMD EPYC).", "r²SCAN single point with band energies, 3 runs (60 atoms, 24 k-points): from 11 s (bands at 22 k-points) to 37 s (bands at 32 k-points) on 16 vCPUs, summing to 73 s.", "r²SCAN+SOC single point with band energies (60 atoms, 24 k-points, with a search for the band edges over many further k-points): 84 s on 16 vCPUs (AMD EPYC).", "Together these used 58 vCPU-minutes.", "Of these, the runs added for a study of the band edges with spin–orbit coupling (methods run: r²SCAN, r²SCAN+SOC) used 48 vCPU-minutes.", "A calculation may also rest on runs that weren't added for it."]}}